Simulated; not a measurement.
{"material": "amorphous Be₂Nd₂O₅ on GaN", "family": "amorphous insulators on GaN and silicon carbide", "design": {"channel": "GaN", "host": "Be", "guest": "Nd", "share": 0.5, "nitrogen": 0}, "what": "one cell of amorphous Be₂Nd₂O₅", "formula": "Be26Nd26O65", "method": "Quenched from the melt with the learned potential PET-MAD, which also gave the vibrations, and relaxed with its cell in r²SCAN (our DFT code). The gap with vibrations is from one snapshot, so its difference from the gap at rest is noisy. A gap is at Γ. It passes over one filled level for every 20 anions, and up to as many empty ones that are spread over fewer than ten atoms. The optical permittivity is from r²SCAN in VASP.", "check_against_measurements": {"summary": "Barriers for holes were compared with 18 photoemission values from three groups, mostly of simple oxides on GaN. A change of insulator within one group's values was 0.63 eV off, against 1.03 eV for predicting no change, but among the metal oxides alone it was hardly better than predicting no change. Barriers for electrons failed the same check (1.6 eV off, no better than no change), and oxynitrides, the interface's own dipole and the other properties are unchecked.", "properties": {"barrier for holes": {"bar": "missed, with an error in a change of 0.63 eV, where 0.5 was allowed and predicting no change gives 1.03", "least_change_taken_as_resolved": "0.65 eV"}}, "failed": {"barrier for electrons": "an error in a change of 1.63 eV, against a bar of 0.50 and 1.60 for predicting no change"}}, "known_limit": "Against 12 measured cases on GaN and SiC, ten of this method's conduction edges were within about 0.8 eV, as often high as low. MgO's was about 3 eV too low, and that of an oxide of Al and Ti 1.5 eV too high. So a change in the barrier for electrons between insulators was no better than predicting none. Where our DFT code holds a lanthanide's 4f shell in the core, it uses pslibrary's PAW files with an added f projector. That projector was set by agreement with VASP, so a repeat in VASP isn't wholly independent.", "caveats": ["The learned potential treated Nd as La. DFT has Nd with its 4f shell in the core, so the edges leave out any 4f levels.", "By our own rule, a cell is partly crystallised if its cations' strongest Bragg peak is over half a perfect crystal's. Glassy ones have 0.15 to 0.4 of it, and some lie between.", "The hybrid's gaps of these glasses can miss those of real films by about 2 eV either way. Silica's is 9.9 eV against a measured 8.9 (Afanas'ev and Stesmans, 2000), and MgO's barriers on GaN are 2.3 eV for holes and 0.1 for electrons, against a measured 1.2 and 2.8 (Supardan and colleagues, 2019)."], "quench_ps": 13.8, "partly_crystallised": false, "density_g_cm3": 5.615, "optical_permittivity_zz": 3.744, "gap_ev": {"r2scan": 3.393, "hse06": 4.376, "dielectric_dependent_pbe0": 5.261, "dielectric_dependent_pbe0_with_vibrations": 5.128}, "cations": {"Be": {"anions_around": 3.692, "median_bond_angstrom": 1.613}, "Nd": {"anions_around": 7.077, "median_bond_angstrom": 2.46}}, "largest_force_left_ev_angstrom": 0.036, "structure_from_learned_potential": {"lattice_angstrom": [[11.563, 0.0, 0.0], [0.0, 11.563, 0.0], [0.0, 0.0, 11.563]], "sites_fractional": [["O", 0.788, 0.4258, 0.9687], ["Be", 0.4851, 0.2905, 0.4196], ["O", 0.4573, 0.6599, 0.7848], ["O", 0.9717, 0.2448, 0.9382], ["Be", 0.3578, 0.57, 0.7914], ["O", 0.0047, 0.5949, 0.2104], ["Be", 0.7429, 0.3925, 0.8374], ["Nd", 0.131, 0.1913, 0.0803], ["O", 0.0546, 0.6354, 0.9875], ["Be", 0.0194, 0.7432, 0.7002], ["Nd", 0.7843, 0.2227, 0.0539], ["O", 0.1242, 0.7865, 0.622], ["O", 0.3, 0.613, 0.2318], ["Nd", 0.687, 0.3873, 0.5628], ["O", 0.2513, 0.077, 0.9], ["O", 0.6479, 0.072, 0.1871], ["O", 0.2106, 0.8399, 0.1498], ["O", 0.4077, 0.4563, 0.7436], ["Nd", 0.2583, 0.6581, 0.0155], ["Be", 0.9225, 0.9004, 0.743], ["O", 0.0045, 0.4384, 0.3982], ["O", 0.8283, 0.0725, 0.3453], ["O", 0.788, 0.0674, 0.9338], ["O", 0.9985, 0.0072, 0.699], ["O", 0.847, 0.3954, 0.7452], ["Be", 0.9203, 0.0315, 0.2386], ["Nd", 0.9961, 0.8841, 0.4833], ["Nd", 0.9993, 0.4347, 0.595], ["Be", 0.0587, 0.1063, 0.6098], ["Be", 0.9158, 0.8421, 0.2346], ["O", 0.903, 0.7921, 0.64], ["Nd", 0.1588, 0.4617, 0.279], ["O", 0.846, 0.6793, 0.9234], ["Be", 0.0034, 0.6681, 0.3266], ["Nd", 0.7122, 0.684, 0.4202], ["O", 0.1595, 0.4061, 0.0717], ["O", 0.4948, 0.2999, 0.565], ["Be", 0.0878, 0.8713, 0.1756], ["O", 0.8293, 0.9327, 0.1864], ["Nd", 0.9282, 0.2621, 0.339], ["O", 0.8067, 0.2136, 0.5303], ["O", 0.4716, 0.1193, 0.988], ["O", 0.6372, 0.483, 0.7843], ["Nd", 0.7854, 0.5463, 0.1248], ["O", 0.4056, 0.3894, 0.3524], ["Nd", 0.3029, 0.7769, 0.3274], ["O", 0.1175, 0.4212, 0.7661], ["Be", 0.5262, 0.5377, 0.7228], ["O", 0.6692, 0.5127, 0.3085], ["Be", 0.9822, 0.6948, 0.8844], ["Be", 0.2807, 0.3952, 0.0159], ["O", 0.6632, 0.9057, 0.3463], ["O", 0.507, 0.7447, 0.3706], ["O", 0.5466, 0.5684, 0.5888], ["O", 0.5731, 0.0954, 0.6423], ["Nd", 0.7772, 0.6399, 0.7348], ["Be", 0.8669, 0.0891, 0.4893], ["O", 0.4396, 0.1572, 0.3912], ["O", 0.8009, 0.3554, 0.2163], ["O", 0.0049, 0.8258, 0.8319], ["O", 0.6837, 0.2635, 0.8491], ["O", 0.0066, 0.6188, 0.7593], ["Be", 0.7753, 0.88, 0.6327], ["Nd", 0.4744, 0.192, 0.1926], ["O", 0.3099, 0.2842, 0.9513], ["O", 0.6208, 0.2923, 0.371], ["O", 0.3807, 0.4827, 0.0286], ["Nd", 0.4825, 0.7733, 0.6134], ["Nd", 0.8693, 0.1731, 0.7621], ["O", 0.6804, 0.7837, 0.6009], ["Be", 0.1456, 0.5567, 0.7395], ["Be", 0.1784, 0.685, 0.5421], ["Be", 0.7388, 0.9921, 0.267], ["O", 0.8084, 0.9792, 0.5456], ["O", 0.9495, 0.1407, 0.1646], ["O", 0.0082, 0.0943, 0.4803], ["Nd", 0.9951, 0.4398, 0.9159], ["O", 0.9853, 0.8007, 0.1211], ["O", 0.2896, 0.1048, 0.1739], ["Be", 0.4233, 0.7807, 0.8653], ["Nd", 0.6346, 0.0886, 0.4576], ["Be", 0.492, 0.2002, 0.6596], ["Nd", 0.5981, 0.0354, 0.835], ["O", 0.5841, 0.3614, 0.1387], ["O", 0.1279, 0.2645, 0.279], ["O", 0.482, 0.9114, 0.2068], ["Nd", 0.1894, 0.9325, 0.7621], ["O", 0.6323, 0.6689, 0.1197], ["O", 0.8948, 0.7504, 0.336], ["O", 0.4274, 0.1991, 0.7786], ["O", 0.8044, 0.5502, 0.5521], ["O", 0.23, 0.321, 0.5331], ["O", 0.0274, 0.94, 0.2736], ["O", 0.3154, 0.7043, 0.5159], ["Be", 0.5718, 0.7652, 0.0505], ["Be", 0.017, 0.6743, 0.1056], ["Be", 0.3627, 0.1614, 0.9081], ["Nd", 0.2358, 0.1605, 0.4168], ["O", 0.1652, 0.5609, 0.5992], ["O", 0.2381, 0.5961, 0.8268], ["O", 0.2838, 0.8194, 0.8927], ["O", 0.6253, 0.8905, 0.0287], ["O", 0.0316, 0.2303, 0.6639], ["O", 0.4717, 0.8855, 0.7882], ["O", 0.7844, 0.9143, 0.7682], ["Be", 0.5509, 0.8522, 0.3049], ["Be", 0.592, 0.9603, 0.1379], ["O", 0.2002, 0.0806, 0.6103], ["Nd", 0.8303, 0.8817, 0.9828], ["Be", 0.6724, 0.3733, 0.2707], ["Nd", 0.3505, 0.9496, 0.0413], ["Nd", 0.2249, 0.2581, 0.7294], ["Nd", 0.4878, 0.534, 0.2072], ["Nd", 0.5093, 0.3584, 0.9086], ["Nd", 0.3562, 0.4783, 0.5356], ["O", 0.4512, 0.7517, 0.0008], ["O", 0.1108, 0.6991, 0.4019]]}, "structure_after_r2scan": {"lattice_angstrom": [[11.625, 0.175, -0.143], [0.175, 11.466, 0.155], [-0.143, 0.155, 11.155]], "sites_fractional": [["O", 0.8017, 0.4219, 0.9828], ["Be", 0.4762, 0.2901, 0.4179], ["O", 0.4592, 0.6604, 0.7902], ["O", 0.9801, 0.2433, 0.9342], ["Be", 0.3626, 0.5711, 0.797], ["O", 0.9898, 0.586, 0.2097], ["Be", 0.7467, 0.4007, 0.8464], ["Nd", 0.1357, 0.1961, 0.0842], ["O", 0.0647, 0.6306, 0.99], ["Be", 0.0166, 0.74, 0.701], ["Nd", 0.7925, 0.2181, 0.0541], ["O", 0.1207, 0.7846, 0.6226], ["O", 0.2995, 0.6092, 0.2306], ["Nd", 0.6811, 0.403, 0.5196], ["O", 0.2545, 0.0881, 0.8972], ["O", 0.6489, 0.0874, 0.1671], ["O", 0.2033, 0.8353, 0.145], ["O", 0.4165, 0.4584, 0.7479], ["Nd", 0.259, 0.6607, 0.0122], ["Be", 0.9147, 0.8993, 0.7427], ["O", 0.0057, 0.4367, 0.3993], ["O", 0.8226, 0.0807, 0.3379], ["O", 0.7978, 0.0648, 0.9225], ["O", 0.9873, 0.0114, 0.7032], ["O", 0.8502, 0.4078, 0.752], ["Be", 0.9187, 0.0338, 0.2377], ["Nd", 0.9908, 0.882, 0.4816], ["Nd", 0.9928, 0.4407, 0.5989], ["Be", 0.0512, 0.1052, 0.606], ["Be", 0.9115, 0.8431, 0.2336], ["O", 0.8998, 0.7904, 0.6375], ["Nd", 0.1609, 0.4604, 0.2824], ["O", 0.8527, 0.6679, 0.9331], ["Be", 0.9945, 0.6607, 0.3302], ["Nd", 0.7019, 0.6985, 0.4052], ["O", 0.1683, 0.4029, 0.0713], ["O", 0.502, 0.3104, 0.5633], ["Be", 0.0817, 0.866, 0.1748], ["O", 0.8283, 0.9398, 0.1795], ["Nd", 0.9386, 0.259, 0.343], ["O", 0.8041, 0.2206, 0.5255], ["O", 0.483, 0.0848, 0.9958], ["O", 0.6418, 0.4965, 0.8047], ["Nd", 0.7881, 0.5386, 0.1386], ["O", 0.3994, 0.3974, 0.3481], ["Nd", 0.2953, 0.7702, 0.3288], ["O", 0.1257, 0.413, 0.7732], ["Be", 0.532, 0.542, 0.7289], ["O", 0.6601, 0.5026, 0.3242], ["Be", 0.9825, 0.689, 0.8874], ["Be", 0.2938, 0.3927, 0.0259], ["O", 0.6599, 0.9175, 0.342], ["O", 0.4948, 0.7731, 0.3747], ["O", 0.5493, 0.5694, 0.5884], ["O", 0.5787, 0.1027, 0.6441], ["Nd", 0.7787, 0.6351, 0.7283], ["Be", 0.8617, 0.0898, 0.4841], ["O", 0.4353, 0.1555, 0.3949], ["O", 0.7951, 0.3475, 0.2265], ["O", 0.0028, 0.8216, 0.8344], ["O", 0.6921, 0.2706, 0.8581], ["O", 0.004, 0.6124, 0.7585], ["Be", 0.7705, 0.8743, 0.6267], ["Nd", 0.4658, 0.1877, 0.1883], ["O", 0.3465, 0.2709, 0.9987], ["O", 0.6059, 0.2817, 0.3578], ["O", 0.3824, 0.4904, 0.0213], ["Nd", 0.4814, 0.7696, 0.6109], ["Nd", 0.8693, 0.1861, 0.7624], ["O", 0.677, 0.7814, 0.5911], ["Be", 0.1519, 0.5459, 0.7387], ["Be", 0.1759, 0.6798, 0.5422], ["Be", 0.7324, 0.0013, 0.2543], ["O", 0.8052, 0.9799, 0.5429], ["O", 0.9594, 0.1432, 0.1666], ["O", 0.0015, 0.0889, 0.4741], ["Nd", 0.9968, 0.4425, 0.9188], ["O", 0.9805, 0.797, 0.12], ["O", 0.2825, 0.0933, 0.1886], ["Be", 0.4292, 0.7818, 0.868], ["Nd", 0.638, 0.0953, 0.4557], ["Be", 0.4999, 0.2102, 0.6636], ["Nd", 0.6043, 0.0241, 0.8317], ["O", 0.582, 0.3647, 0.1308], ["O", 0.1324, 0.2663, 0.2818], ["O", 0.4835, 0.9391, 0.1922], ["Nd", 0.1741, 0.9298, 0.7654], ["O", 0.6388, 0.6762, 0.1479], ["O", 0.8878, 0.7501, 0.3385], ["O", 0.4342, 0.2063, 0.7883], ["O", 0.807, 0.5566, 0.5414], ["O", 0.25, 0.3089, 0.5356], ["O", 0.0234, 0.9342, 0.2757], ["O", 0.3125, 0.6953, 0.5206], ["Be", 0.5757, 0.7713, 0.0647], ["Be", 0.01, 0.6687, 0.1029], ["Be", 0.3774, 0.1572, 0.9163], ["Nd", 0.2398, 0.1526, 0.4157], ["O", 0.1631, 0.5515, 0.5949], ["O", 0.241, 0.5984, 0.8208], ["O", 0.2902, 0.8209, 0.888], ["O", 0.6314, 0.8891, 0.0206], ["O", 0.0312, 0.2346, 0.6508], ["O", 0.4792, 0.882, 0.7825], ["O", 0.7759, 0.8979, 0.7691], ["Be", 0.5427, 0.8772, 0.3], ["Be", 0.5782, 0.9903, 0.0998], ["O", 0.1922, 0.0681, 0.609], ["Nd", 0.8264, 0.8734, 0.9809], ["Be", 0.6626, 0.3605, 0.2582], ["Nd", 0.339, 0.946, 0.0456], ["Nd", 0.2209, 0.2455, 0.727], ["Nd", 0.4862, 0.5357, 0.2014], ["Nd", 0.5173, 0.3612, 0.9111], ["Nd", 0.3583, 0.4763, 0.5423], ["O", 0.4526, 0.7536, 0.0172], ["O", 0.1075, 0.697, 0.3977]]}, "run_times": ["r²SCAN and HSE06 on the channel's crystal in our DFT code (4 atoms): 11 s on 16 vCPUs (Intel Xeon).", "melt, quench and vibrations of the glass with PET-MAD, 6 runs (117 atoms): 1,978 to 2,668 s each on 4 vCPUs (AMD EPYC).", "r²SCAN relaxation of the glass in our DFT code, 6 runs (117 atoms): 189 to 383 s each on 16 vCPUs (AMD EPYC, Intel Xeon).", "levels of the glass in our DFT code, once with HSE06 and twice with dielectric-dependent PBE0, 6 runs (117 atoms): 188 to 441 s each on 16 vCPUs (AMD EPYC, Intel Xeon).", "melt and quench of the insulator on the channel with PET-MAD, 10 runs (294 atoms): 1,024 to 3,046 s each on 16 vCPUs (AMD EPYC).", "r²SCAN relaxation of the stack in our DFT code, 10 runs (384 atoms): 385 to 905 s each on 16 vCPUs (AMD EPYC, Intel Xeon)."]}